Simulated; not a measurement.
{"formula": "Gd2O2S", "space_group": "P-3m1", "property": "phonon spectrum", "method": {"name": "harmonic phonons by finite displacements in r²SCAN", "program": "The DFT code for the forces and phonopy 4.13 for the interpolation, with our own scripts for the force constants and sums", "known_error": "In our tests of r²SCAN on magnetic insulators, mostly with a U, the highest optical frequency at Γ, without any longitudinal shift, was typically 1% from the measured one and at worst 35% (17 crystals), and the entropy, which lacks the spins' part, up to 22% too low (4)."}, "notes": ["The force constants are from frozen waves at 6 distinct wavevectors, on a superlattice that is at least 7 Å across.", "Its magnetic state has less symmetry than its space group, as has any distortion that comes with it, which can split modes, and where it makes two kinds of one named point, the softer is listed.", "The LO–TO splitting is from Born charges and ε∞ found by perturbation theory with PBEsol, on the crystal as relaxed in PBEsol, so the longitudinal modes and the highest frequency are less sure than the rest.", "The optical frequencies at Γ are without the shift of the longitudinal modes.", "On a superlattice under 10 Å across the displacements may be off by 5% or more, since it has few of the long waves on which they rest.", "The sums over the modes are given whether or not the crystal survives to each temperature, and leave out anharmonicity, thermal expansion and the spins' part.", "An instability between the calculated wavevectors could be missed, as could a weak one to a uniform strain.", "The Debye temperature is that of a Debye spectrum with the same mean frequency, and can lie far from the usual one, which rests on the sound waves.", "The dispersion's lines are in the reciprocal axes of the conventional cell, and run from Γ up to the wave that doubles the primitive cell. A point with * is interpolated, which is least sure for the lowest branches, and can make a real mode imaginary. At ζ = 0 the longitudinal modes have their shift for that direction. On a superlattice under 10 Å across, a low mode with * can be off by half or more, as one was in our test of HfVGe. The moments make some equivalent directions unlike. Each line is only one of those, and its indices don't say which.", "The remaining notes are on the crystal's structure and ground state.", "The gap in r²SCAN is typically 20 to 30% too narrow, by our tests.", "r²SCAN can choose the wrong magnetic order, or give one to a crystal that really has none."], "values": {"has_imaginary_modes": false, "highest_frequency_cm-1": 543, "optical_frequencies_at_gamma_cm-1": [105, 105, 191, 200, 201, 237, 350, 351, 415, 415, 432, 444], "highest_longitudinal_frequency_at_gamma_cm-1": 529, "frequencies_at_zone_boundary_cm-1": {"A": [62, 62, 87, 87, 105, 148, 199, 200, 327, 354, 354, 412, 412, 443, 543], "L": [90, 99, 123, 124, 179, 208, 214, 237, 246, 309, 346, 355, 420, 487, 512], "M": [93, 117, 121, 122, 182, 190, 217, 231, 251, 308, 344, 358, 420, 480, 519]}, "dispersion_cm-1": {"(ζ, 0, 0)": {"ζ = 0": [0, 0, 0, 105, 105, 191, 200, 232, 237, 351, 415, 415, 432, 444, 489], "ζ = 1/8*": [37, 39, 66, 108, 121, 186, 203, 233, 240, 344, 385, 416, 425, 456, 500], "ζ = 1/4*": [69, 70, 114, 121, 151, 174, 208, 236, 246, 329, 355, 394, 418, 473, 512], "ζ = 3/8*": [87, 97, 119, 137, 173, 180, 214, 234, 250, 314, 343, 370, 419, 479, 518], "ζ = 1/2": [93, 117, 121, 122, 182, 190, 217, 231, 251, 308, 344, 358, 420, 480, 519]}, "(ζ, ζ, 0)": {"ζ = 0": [0, 0, 0, 105, 105, 191, 200, 232, 237, 351, 415, 415, 432, 444, 489], "ζ = 1/6*": [77, 85, 115, 137, 156, 169, 211, 238, 241, 336, 346, 378, 422, 481, 507], "ζ = 1/4*": [103, 115, 121, 155, 170, 174, 222, 232, 238, 326, 346, 350, 440, 481, 497], "ζ = 1/3*": [114, 114, 133, 168, 168, 173, 227, 232, 232, 327, 327, 360, 471, 473, 473], "ζ = 1/2": [93, 117, 121, 122, 182, 190, 217, 231, 251, 308, 344, 358, 420, 480, 519]}, "(0, 0, ζ)": {"ζ = 0": [0, 0, 0, 105, 105, 191, 200, 201, 317, 350, 351, 415, 415, 444, 529], "ζ = 1/8*": [20, 20, 33, 103, 103, 187, 200, 201, 318, 351, 351, 414, 415, 444, 531], "ζ = 1/4*": [39, 39, 64, 99, 99, 175, 200, 200, 322, 352, 352, 414, 414, 443, 536], "ζ = 3/8*": [54, 54, 91, 92, 92, 159, 199, 200, 326, 353, 354, 413, 413, 443, 541], "ζ = 1/2": [62, 62, 87, 87, 105, 148, 199, 200, 327, 354, 354, 412, 412, 443, 543]}}, "density_of_states": {"bin_width_cm-1": 40, "percent_of_modes": [0, 3, 15, 10, 11, 14, 6, 2, 13, 5, 6, 4, 10, 0]}, "mean_frequency_cm-1": 261, "mean_frequency_by_element_cm-1": {"Gd": 137, "O": 398, "S": 236}, "debye_temperature_of_the_mean_frequency_K": 501, "widest_gap_cm-1": 0, "zero_point_energy_meV_per_atom": 48.6, "vibrational_free_energy_meV_per_atom": {"50 K": 48, "100 K": 46, "200 K": 34, "298 K": 12, "600 K": -94, "1000 K": -292}, "vibrational_entropy_J_per_K_mol_atoms": {"50 K": 1.8, "100 K": 6.9, "200 K": 17.0, "298 K": 25.0, "600 K": 41.1, "1000 K": 53.5}, "isochoric_heat_capacity_J_per_K_mol_atoms": {"50 K": 4.2, "100 K": 10.8, "200 K": 18.3, "298 K": 21.4, "600 K": 24.0, "1000 K": 24.6}, "isochoric_specific_heat_at_298_K_J_per_g_K": 0.283, "mean_on_site_force_constant_N_per_m": {"Gd": 207, "O": 156, "S": 110}, "rms_displacement_along_one_axis_at_298_K_Å": {"Gd": 0.063, "O": 0.075, "S": 0.075}, "rms_displacement_along_one_axis_at_0_K_Å": {"Gd": 0.03, "O": 0.054, "S": 0.049}, "rms_displacement_by_axis_at_298_K_Å": {"Gd": {"c": 0.065, "perpendicular to c": 0.062}, "O": {"c": 0.075, "perpendicular to c": 0.075}, "S": {"c": 0.071, "perpendicular to c": 0.076}}}, "structure": {"cell": {"a": 3.854, "c": 6.67}, "sites": [["Gd", "2d", "1/3", "2/3", 0.2816], ["O", "2d", "1/3", "2/3", 0.6288], ["S", "1a", 0, 0, 0]], "relaxed_in": "r²SCAN", "starting_structure": "a measured one from the Crystallography Open Database"}, "ground_state": {"method": "r²SCAN", "program": "dft", "energy_above_hull_meV_per_atom": 0, "magnetic_order": "antiferromagnetic"}, "notes_on_the_results": {"notes": ["The zone's boundary is listed only where a wave doubles the cell. The softest mode there has 93% of its kinetic energy on Gd, and moves the atoms mostly perpendicular to c. Gd moves furthest.", "The spectrum has no gap wider than 6 cm⁻¹.", "The forces are those of its calculated antiferromagnetic order at 0 K."]}, "run_times": {"this_property": ["r²SCAN single point (10 atoms, 96 k-points, spin-polarised): 34 s on 4 vCPUs (AMD EPYC).", "r²SCAN single point, 48 runs (spin-polarised): from 12 s (10 atoms, 96 k-points) to 36 s (20 atoms, 48 k-points) on 16 vCPUs, summing to 20 min.", "PBEsol single point, 2 runs (10 atoms, spin-polarised): 11 s (48 k-points) and 21 s (240 k-points) on 4 vCPUs (AMD EPYC).", "PBEsol relaxation (10 atoms, 48 k-points, spin-polarised, 6 steps): 17 s on 4 vCPUs (AMD EPYC).", "PBEsol single point with band energies (10 atoms, 240 k-points, bands at 112 k-points, spin-polarised): 15 s on 16 vCPUs (AMD EPYC).", "PBEsol single point with band energies (10 atoms, 240 k-points, bands at 11 k-points, spin-polarised): 24 s on 4 vCPUs (AMD EPYC).", "PBEsol DFPT permittivity and Born charges with their ground state (10 atoms, 80 k-points, further k-points of its own for the field's response, spin-polarised): 18 s on 16 vCPUs (AMD EPYC).", "phonopy, phonon spectrum and thermal properties from given force constants (5 atoms): 3 s on 4 vCPUs (AMD EPYC).", "phonopy, phonon density of states from given force constants (5 atoms): 4 s on 4 vCPUs (AMD EPYC).", "phonopy, phonon dispersion from given force constants (5 atoms): 2 s on 4 vCPUs (AMD EPYC).", "Together these used 5.7 vCPU-hours."]}}